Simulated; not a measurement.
{"formula": "CsAcTiO4", "space_group": "P2_1/m", "property": "electric field gradients and quadrupole couplings", "method": {"name": "r²SCAN", "program": "dft", "known_error": "In our tests on 74 crystals, 83 quadrupole couplings of various elements lay typically 10% from the measured ones, and within 25% four times in five, though small ones can be far off."}, "notes": ["The gradients are for atoms at rest. Vzz is the tensor's principal value of largest size. A coupling is the size of eQVzz/h, for the isotope's tabulated quadrupole moment Q (Stone, IAEA, INDC(NDS)-0833, 2021). A site's number counts its element's sites in the structure's order.", "We haven't compared a gradient at Ac with measurement, so the known error doesn't cover it.", "The values leave out spin–orbit coupling.", "The remaining notes are on the crystal's structure and ground state.", "In a wide-gap oxide of Ti, V, Nb, Ta, Mo or W, the gap in r²SCAN is typically 0 to 15% below the measured edge of absorption, by our tests."], "caution": "Some of these results are doubtful; see the notes after them.", "structure": {"cell": {"a": 6.365, "b": 6.136, "c": 8.116, "beta": 106.58}, "sites": [["Cs", "2e", 0.1952, 0.25, 0.4249], ["Ac", "2e", 0.2806, 0.25, 0.945], ["Ti", "2e", 0.7458, 0.25, 0.8365], ["O", "2e", 0.9295, 0.25, 0.7021], ["O", "2e", 0.9352, 0.25, 0.0474], ["O", "4f", 0.4419, 0.5207, 0.1735]], "relaxed_in": "r²SCAN", "starting_structure": "a calculated one from the Alexandria database"}, "values": {"sites": {"Cs": {"Vzz_1e21_V_per_m2": 4.84, "asymmetry": 0.67, "isotope": "133Cs", "quadrupole_coupling_size_MHz": 0.401, "highest_NQR_line_MHz": 0.082}, "Ac": {"Vzz_1e21_V_per_m2": 24.6, "asymmetry": 0.8}, "Ti": {"Vzz_1e21_V_per_m2": -6.15, "asymmetry": 0.04, "Vzz_axis": "at 78° to its shortest bond (to O)", "isotope": "49Ti", "quadrupole_coupling_size_MHz": 36.7, "highest_NQR_line_MHz": 7.87}, "O1": {"Vzz_1e21_V_per_m2": -0.95, "asymmetry": 0.07, "isotope": "17O", "quadrupole_coupling_size_MHz": 0.585, "highest_NQR_line_MHz": 0.175}, "O2": {"Vzz_1e21_V_per_m2": 1.46, "asymmetry": 0.68, "isotope": "17O", "quadrupole_coupling_size_MHz": 0.904, "highest_NQR_line_MHz": 0.252}, "O3": {"Vzz_1e21_V_per_m2": -1.18, "asymmetry": 0.51, "isotope": "17O", "quadrupole_coupling_size_MHz": 0.73, "highest_NQR_line_MHz": 0.209}}}, "ground_state": {"method": "r²SCAN", "program": "dft", "energy_above_hull_meV_per_atom": 68, "magnetic_order": "none"}, "notes_on_the_results": {"notes": ["Where the asymmetry is near 1, Vzz's sign and axis say little."]}, "run_times": {"this_property": ["r²SCAN single point with electric field gradients (14 atoms, 120 k-points): 81 s on 4 vCPUs (Intel Xeon)."]}}